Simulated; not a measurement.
{"formula": "Cs3NaMo2O8", "space_group": "P-3m1", "property": "phonon spectrum", "method": {"name": "harmonic phonons by finite displacements in r²SCAN", "program": "The DFT code for the forces and phonopy 4.13 for the interpolation, with our own scripts for the force constants and sums", "known_error": "In our tests of r²SCAN on insulators without moments, the highest optical frequency at Γ, without any longitudinal shift, was typically 1.3% from the measured one (91 crystals) and the entropy at 298 K 1.2% (62), with nine in ten within about 6 and 4%, but one soft polar mode was 30% too low."}, "notes": ["The force constants are from frozen waves at 4 distinct wavevectors, on a superlattice that is at least 12 Å across.", "The LO–TO splitting is from Born charges and ε∞ found by perturbation theory with r²SCAN.", "The optical frequencies at Γ are without the shift of the longitudinal modes.", "The sums over the modes are given whether or not the crystal survives to each temperature, and leave out anharmonicity and thermal expansion.", "An instability between the calculated wavevectors could be missed, as could a weak one to a uniform strain.", "The Debye temperature is that of a Debye spectrum with the same mean frequency, and can lie far from the usual one, which rests on the sound waves.", "The dispersion's lines are in the reciprocal axes of the conventional cell, and run from Γ up to the wave that doubles the primitive cell. A point with * is interpolated, which is least sure for the lowest branches, and can make a real mode imaginary. At ζ = 0 the longitudinal modes have their shift for that direction.", "The remaining notes are on the crystal's structure and ground state.", "In a wide-gap oxide of Ti, V, Nb, Ta, Mo or W, the gap in r²SCAN is typically 0 to 15% below the measured edge of absorption, by our tests."], "structure": {"cell": {"a": 6.336, "c": 8.24}, "sites": [["Cs", "1a", 0, 0, 0], ["Cs", "2d", "1/3", "2/3", 0.3304], ["Na", "1b", 0, 0, 0.5], ["Mo", "2d", "1/3", "2/3", 0.7642], ["O", "2d", "1/3", "2/3", 0.977], ["O", "6i", 0.1815, 0.8185, 0.6889]], "relaxed_in": "r²SCAN", "starting_structure": "a calculated one from the Open Quantum Materials Database"}, "values": {"has_imaginary_modes": false, "highest_frequency_cm-1": 930, "optical_frequencies_at_gamma_cm-1": [35, 35, 43, 43, 56, 65, 68, 68, 85, 85, 102, 102, 102, 103, 103, 112, 131, 138, 142, 144, 144, 304, 304, 312, 312, 322, 322, 327, 327, 341, 345, 812, 812, 822, 822, 851, 875, 907, 910], "highest_longitudinal_frequency_at_gamma_cm-1": 930, "frequencies_at_zone_boundary_cm-1": {"A": [26, 26, 27, 27, 31, 31, 61, 68, 68, 79, 80, 82, 90, 90, 102, 102, 106, 106, 114, 131, 138, 145, 145, 157, 302, 302, 310, 310, 323, 323, 328, 328, 336, 358, 811, 811, 823, 823, 874, 891, 909, 930], "M": [28, 31, 36, 36, 40, 49, 56, 64, 68, 74, 79, 85, 87, 101, 103, 104, 106, 109, 125, 134, 134, 156, 156, 162, 300, 304, 314, 315, 319, 324, 329, 331, 350, 352, 811, 821, 834, 849, 857, 878, 907, 908], "L": [35, 40, 41, 46, 58, 66, 70, 70, 75, 77, 77, 85, 86, 91, 92, 99, 104, 107, 119, 134, 137, 153, 156, 162, 305, 308, 310, 318, 320, 322, 323, 330, 340, 344, 810, 822, 840, 846, 862, 876, 909, 912]}, "dispersion_cm-1": {"(ζ, 0, 0)": {"ζ = 0": [0, 0, 0, 35, 43, 43, 43, 56, 65, 68, 70, 85, 85, 102, 102, 103, 103, 111, 112, 131, 138, 142, 144, 174, 305, 305, 312, 312, 322, 327, 327, 336, 341, 345, 812, 812, 822, 851, 874, 875, 907, 910], "ζ = 1/4*": [19, 20, 36, 37, 45, 46, 55, 57, 66, 66, 75, 87, 87, 102, 102, 103, 105, 108, 113, 133, 139, 148, 153, 168, 302, 305, 314, 315, 318, 325, 327, 334, 343, 350, 811, 821, 822, 852, 865, 877, 907, 909], "ζ = 1/2": [28, 31, 36, 36, 40, 49, 56, 64, 68, 74, 79, 85, 87, 101, 103, 104, 106, 109, 125, 134, 134, 156, 156, 162, 300, 304, 314, 315, 319, 324, 329, 331, 350, 352, 811, 821, 834, 849, 857, 878, 907, 908]}, "(ζ, ζ, 0)": {"ζ = 0": [0, 0, 0, 35, 43, 43, 43, 56, 65, 68, 70, 85, 85, 102, 102, 103, 103, 111, 112, 131, 138, 142, 144, 174, 305, 305, 312, 312, 322, 327, 327, 336, 341, 345, 812, 812, 822, 851, 874, 875, 907, 910], "ζ = 1/3*": [24, 34, 34, 38, 38, 52, 65, 66, 70, 70, 74, 74, 95, 104, 104, 110, 111, 111, 121, 131, 138, 138, 166, 166, 298, 309, 309, 316, 322, 326, 326, 332, 350, 350, 819, 819, 834, 851, 851, 877, 907, 907], "ζ = 1/2": [28, 31, 36, 36, 40, 49, 56, 64, 68, 74, 79, 85, 87, 101, 103, 104, 106, 109, 125, 134, 134, 156, 156, 162, 300, 304, 314, 315, 319, 324, 329, 331, 350, 352, 811, 821, 834, 849, 857, 878, 907, 908]}, "(0, 0, ζ)": {"ζ = 0": [0, 0, 0, 35, 35, 43, 43, 56, 68, 68, 68, 85, 85, 102, 102, 103, 103, 112, 114, 131, 138, 144, 144, 167, 305, 305, 312, 312, 322, 322, 327, 327, 345, 356, 812, 812, 822, 822, 875, 889, 907, 930], "ζ = 1/4*": [14, 14, 32, 32, 38, 38, 40, 65, 68, 68, 72, 88, 88, 101, 102, 102, 104, 104, 116, 131, 138, 144, 144, 163, 303, 303, 311, 311, 323, 323, 327, 327, 340, 357, 811, 811, 823, 823, 874, 890, 908, 930], "ζ = 1/2": [26, 26, 27, 27, 31, 31, 61, 68, 68, 79, 80, 82, 90, 90, 102, 102, 106, 106, 114, 131, 138, 145, 145, 157, 302, 302, 310, 310, 323, 323, 328, 328, 336, 358, 811, 811, 823, 823, 874, 891, 909, 930]}}, "density_of_states": {"bin_width_cm-1": 50, "percent_of_modes": [12, 21, 18, 5, 0, 0, 23, 1, 0, 0, 0, 0, 0, 0, 0, 0, 8, 6, 5]}, "mean_frequency_cm-1": 291, "mean_frequency_by_element_cm-1": {"Cs": 65, "Na": 138, "Mo": 285, "O": 396}, "debye_temperature_of_the_mean_frequency_K": 558, "widest_gap_cm-1": 452, "branch_groups": [{"branches": 19, "range_cm-1": [0, 125], "kinetic_energy_percent": {"Cs": 46, "O": 32, "Mo": 18}}, {"branches": 5, "range_cm-1": [131, 174], "kinetic_energy_percent": {"Na": 49, "O": 45}}, {"branches": 10, "range_cm-1": [298, 358], "kinetic_energy_percent": {"O": 89, "Mo": 11}}, {"branches": 6, "range_cm-1": [810, 891], "kinetic_energy_percent": {"O": 80, "Mo": 20}}, {"branches": 2, "range_cm-1": [907, 930], "kinetic_energy_percent": {"O": 97}}], "zero_point_energy_meV_per_atom": 54.1, "vibrational_free_energy_meV_per_atom": {"50 K": 53, "100 K": 48, "200 K": 27, "298 K": -2, "600 K": -130, "1000 K": -355}, "vibrational_entropy_J_per_K_mol_atoms": {"50 K": 6.2, "100 K": 13.9, "200 K": 24.8, "298 K": 32.4, "600 K": 47.7, "1000 K": 59.9}, "isochoric_heat_capacity_J_per_K_mol_atoms": {"50 K": 8.7, "100 K": 13.5, "200 K": 17.9, "298 K": 20.2, "600 K": 23.2, "1000 K": 24.3}, "isochoric_specific_heat_at_298_K_J_per_g_K": 0.382, "mean_on_site_force_constant_N_per_m": {"Cs": 39, "Na": 28, "Mo": 978, "O": 237}, "rms_displacement_along_one_axis_at_298_K_Å": {"Cs": 0.153, "Na": 0.159, "Mo": 0.127, "O": 0.19}, "rms_displacement_along_one_axis_at_0_K_Å": {"Cs": 0.049, "Na": 0.076, "Mo": 0.043, "O": 0.078}, "rms_displacement_by_axis_at_298_K_Å": {"Cs": {"c": 0.134, "perpendicular to c": 0.162}, "Na": {"c": 0.17, "perpendicular to c": 0.153}, "Mo": {"c": 0.117, "perpendicular to c": 0.132}, "O": {"c": 0.187, "perpendicular to c": 0.191}}}, "measured": ["Measured: heat capacity 296.2 J/(mol K) for Cs3Na(MoO4)2 (glaserite type, powder, 298 K, thermal-relaxation calorimetry).", "Measured: standard entropy 467.2 J/(mol K) for Cs3Na(MoO4)2 (glaserite type, powder, 298 K, integration of low-temperature heat capacity)."], "ground_state": {"method": "r²SCAN", "program": "dft", "energy_above_hull_meV_per_atom": 4, "magnetic_order": "none"}, "notes_on_the_results": {"notes": ["The zone's boundary is listed only where a wave doubles the cell. The softest mode there has 79% of its kinetic energy on Cs and 12% on O, and moves the atoms mostly perpendicular to c. Cs moves furthest."]}, "run_times": {"this_property": ["r²SCAN single point, 15 runs (14 atoms, 4×4×4 k-mesh): 10 to 30 s each on 4 vCPUs (AMD EPYC), summing to 6.1 min.", "r²SCAN single point, 34 runs (28 atoms, 32 k-points): 12 to 22 s each on 16 vCPUs, summing to 8.9 min.", "r²SCAN DFPT permittivity and Born charges with their ground state (14 atoms, 36 k-points, further k-points of its own for the field's response): 9 s on 16 vCPUs (AMD EPYC).", "phonopy, phonon spectrum and thermal properties from given force constants (14 atoms): 3 s on 4 vCPUs (AMD EPYC).", "phonopy, phonon density of states from given force constants (14 atoms): 2 s on 4 vCPUs (AMD EPYC).", "phonopy, phonon dispersion from given force constants (14 atoms): 2 s on 4 vCPUs (AMD EPYC).", "Together these used 2.8 vCPU-hours."]}}